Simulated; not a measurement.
{"formula": "BiCdBr", "space_group": "Cm", "property": "refractive index and optical absorption", "method": {"name": "r²SCAN with spin–orbit coupling, by independent particles, with the shift that would give HSE06's gap without the coupling, and without excitons, local fields or phonons", "program": "dft", "known_error": "In our tests it missed 15 measured gaps of compounds of Tl, Pb or Bi by 0.4 eV on average, mostly too low, and eight refractive indices were 4% too high."}, "notes": ["Each transition is smeared by 0.1 eV, which limits how well an onset is placed.", "The remaining notes are on the crystal's structure and ground state.", "The ground state's two gaps alone don't show whether spin–orbit coupling has inverted the bands.", "Without spin–orbit coupling, the gap in r²SCAN+rVV10 of a compound of Pb, Bi or Po can be far wider than the real one, as it is in PbTe and Bi₂Te₃.", "With spin–orbit coupling a gap in r²SCAN+rVV10 is usually too narrow, unless the bands are inverted, so it needn't be nearer the real one than the gap without."], "caution": "Some of these results are doubtful; see the notes after them.", "values": {"refractive_index_at_long_wavelengths": 3.29, "electronic_permittivity": 10.8, "refractive_index_at_589_nm": 3.13, "refractive_index_at_589_nm_by_polarisation": {"along b": 2.94, "at 52° from a": 2.99, "at 24° from c": 3.46}, "birefringence_at_long_wavelengths": 0.665, "birefringence_at_589_nm": 0.517, "abbe_number": null, "onset_of_direct_absorption_at_1_per_μm_eV": 0.74, "onset_above_band_gap_eV": 0.25, "onset_of_direct_absorption_at_10_per_μm_eV": 1.26, "direct_absorption_at_589_nm_per_μm": 21, "efficiency_of_an_ideal_solar_cell_0.5_μm_thick_by_direct_absorption_percent": 12.5}, "structure": {"cell": {"a": 13.326, "b": 4.3, "c": 7.707, "beta": 117.48}, "sites": [["Bi", "2a", 0, 0, 0], ["Bi", "2a", 0.3349, 0, 0.7779], ["Cd", "2a", 0.11, 0, 0.7607], ["Cd", "2a", 0.3383, 0, 0.4178], ["Br", "2a", 0.5588, 0, 0.4792], ["Br", "2a", 0.7678, 0, 0.1769]], "relaxed_in": "r²SCAN+rVV10", "starting_structure": "a calculated one from the Alexandria database"}, "ground_state": {"method": "r²SCAN+rVV10", "program": "dft", "energy_above_hull_meV_per_atom": 68, "magnetic_order": "none"}, "notes_on_the_results": {"notes": ["Every transition is moved up by 0.24 eV, which without the coupling would make the least direct gap 1.30 eV, as in HSE06. The coupling narrows r²SCAN's least direct gap by 0.55 eV, to 0.50 eV, which the shift makes 0.74 eV. It narrows r²SCAN's band gap by 0.43 eV, and the same change turns the 0.93 eV in HSE06 into 0.50 eV.", "Some polarisation reaches 1 per μm at 0.74 eV, and at 0.86 eV all of them do, a spread of 0.11 eV. The first polarisation lies along b and the last at 4° from c, 90° apart.", "Up to 8 eV, the mean ε₂, smoothed by 0.1 eV, has a peak of 9.0 at 4.3 eV.", "Light of 589 nm lies above the direct gap, so the index there is the real part of a complex one, which we haven't tested and which can change fast with the wavelength. The mean index doesn't rise from 656 nm to 486, where it is 3.22 and 3.11, so it has no Abbe number.", "Sunlight (AM1.5G) offers 66.7 mA/cm² above the band gap of 0.50 eV, of which a film 500 nm thick on a mirror, with no reflection at its front, absorbs 57.4 by direct transitions. With only the radiative loss of a perfect absorber with that gap, a film's efficiency would be 12.5%.", "Without the coupling, by the same functional and shift, absorption would reach 1 per μm at 1.33 eV, which is 0.40 eV above its band gap of 0.93 eV; the spread between polarisations would be 0.11 eV; at 589 nm the absorption would be 15 per μm and the index 3.49; a film's efficiency would be 20.4%.", "Local fields would lower the index and the absorption most for light polarised perpendicular to its layers. In our tests on four layered semiconductors, that index less the one within the layers was 0.2 to 0.6 too high, so a large birefringence may be half the real one, and a small one many times too small or of the wrong sign. The coupling could be strong enough here to have inverted the bands, which this crystal's symmetry wouldn't show. If it has, this isn't an ordinary insulator's spectrum."]}, "run_times": {"this_property": ["r²SCAN single point, 2 runs (6 atoms): 8 s (48 k-points) and 37 s (200 k-points) on 4 vCPUs (Intel Xeon).", "r²SCAN single point with band energies (6 atoms, 120 k-points, bands at 184 k-points): 14 s on 16 vCPUs (Intel Xeon).", "r²SCAN single point with band energies, 2 runs (6 atoms, 120 k-points): 12 s (bands at 40 k-points) and 24 s (bands at 22 k-points) on 4 vCPUs.", "HSE06 single point with band energies (6 atoms, 80 k-points, bands at 4 k-points): 60 s on 16 vCPUs (Intel Xeon).", "r²SCAN+SOC single point with band energies (6 atoms, 80 k-points, with a search for the band edges over many further k-points): 32 s on 16 vCPUs (Intel Xeon).", "r²SCAN+SOC ground state and band symmetries (6 atoms, 144 k-points): 51 s on 16 vCPUs (Intel Xeon).", "r²SCAN+SOC single point with independent-particle optics (6 atoms, 288 k-points, 2,304-point k-mesh for the optics, 154 bands): 9.0 min on 16 vCPUs (Intel Xeon).", "r²SCAN single point with independent-particle optics (6 atoms, 288 k-points, 2,304-point k-mesh for the optics, 77 bands): 1.9 min on 16 vCPUs (Intel Xeon).", "r²SCAN single point with independent-particle optics (6 atoms, 200 k-points, 100-point k-mesh for the optics, 77 bands, k·p interpolation between the k-points): 89 s on 4 vCPUs (Intel Xeon).", "Together these used 3.8 vCPU-hours."]}}